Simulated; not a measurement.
{"material": "amorphous Si₉₁B₉ oxynitride with 24% N", "nominal_atomic_percent": {"B": 3.28, "N": 15.26, "O": 48.32, "Si": 33.14}, "how_its_cells_were_made": "The learned potential PET-MAD-S 1.6 cooled 6 melts of about 101 atoms (starting temperature 4300 to 4500 K) at 120 K/ps, with its pressure corrected to DFT's, to 45% of their starting temperature, and then to 300 K in a few ps. VASP, in r²SCAN+rVV10 without spin, then relaxed each glass's atoms and volume at 0 K. Springs kept the hot anions from pairing. So fast a quench leaves more disorder than a real glass has, and the composition may really crystallise or unmix.", "caution": "Some of these results are doubtful; see the notes after them.", "cell": "Number 2 of 6. One cell's values scatter about the glass's.", "atoms_in_the_cell": {"B": 3, "N": 15, "O": 48, "Si": 33}, "structure": {"method": "A learned potential's quench, last relaxed in r²SCAN+rVV10 by our DFT code.", "cubic_cell_side_angstrom": 10.913, "positions_angstrom": {"B": [[1.92, 10.53, 1.82], [9.84, 1.77, 1.32], [3.3, 2.92, 10.62]], "N": [[5.61, 5.47, 1.18], [3.42, 4.27, 10.7], [0.87, 4.92, 0.73], [2.11, 9.22, 1.87], [9.79, 5.49, 9.84], [6.98, 5.31, 9.51], [10.02, 0.89, 8.42], [2.89, 6.67, 1.17], [7.92, 4.45, 2.5], [10.12, 1.2, 2.66], [8.45, 7.41, 3.28], [5.93, 3.99, 3.75], [7.27, 9.45, 1.51], [6.24, 7.8, 10.5], [6.1, 9.15, 3.71]], "O": [[1.69, 0.85, 1.92], [7.37, 7.34, 7.91], [4.28, 6.29, 4.34], [4.65, 8.22, 6.0], [8.67, 4.47, 5.06], [4.47, 3.73, 8.01], [0.96, 7.08, 2.86], [9.13, 6.9, 6.12], [7.45, 10.2, 9.76], [2.56, 8.23, 4.59], [9.34, 9.18, 7.43], [4.63, 8.81, 1.57], [4.86, 6.86, 8.51], [8.47, 10.24, 3.69], [3.99, 4.08, 5.46], [0.47, 9.57, 4.03], [8.74, 4.66, 7.55], [0.18, 3.11, 9.67], [5.17, 0.4, 2.13], [9.86, 3.14, 1.24], [2.57, 6.29, 6.48], [3.63, 4.48, 2.62], [0.95, 3.26, 2.94], [8.54, 2.99, 9.55], [8.92, 8.3, 10.33], [5.32, 10.8, 5.7], [8.24, 6.35, 0.82], [7.97, 2.07, 4.08], [7.24, 8.96, 5.98], [0.13, 5.16, 6.32], [5.95, 2.56, 6.15], [3.73, 1.46, 7.09], [3.61, 2.02, 0.76], [3.47, 8.46, 10.23], [2.86, 2.23, 9.46], [0.65, 10.29, 6.65], [1.3, 5.45, 8.76], [5.16, 9.6, 8.74], [1.35, 1.05, 4.49], [10.18, 5.37, 2.69], [6.1, 5.25, 6.79], [0.08, 7.37, 0.48], [5.49, 0.77, 10.47], [2.02, 3.58, 7.18], [9.88, 0.58, 5.27], [6.14, 2.72, 1.27], [9.76, 1.13, 0.15], [6.26, 0.87, 7.96]], "Si": [[5.17, 3.93, 6.58], [4.43, 4.7, 4.02], [8.65, 5.98, 2.55], [9.58, 6.9, 10.74], [1.19, 6.49, 1.33], [6.65, 6.2, 0.04], [3.32, 8.26, 0.92], [8.98, 0.81, 3.89], [0.44, 4.69, 9.95], [3.83, 5.17, 1.09], [4.9, 8.18, 9.47], [7.51, 8.98, 10.81], [7.65, 3.7, 4.05], [8.28, 8.09, 6.82], [9.86, 2.0, 9.62], [3.51, 7.2, 5.43], [3.17, 2.74, 7.98], [7.75, 8.88, 3.11], [9.42, 5.3, 6.25], [10.2, 10.53, 7.54], [10.9, 4.14, 1.94], [0.79, 1.67, 3.1], [1.55, 5.15, 7.16], [8.5, 4.56, 9.15], [6.08, 10.86, 9.24], [5.11, 1.51, 0.94], [5.77, 9.26, 5.36], [0.43, 10.78, 5.13], [6.31, 4.14, 2.04], [1.5, 8.46, 3.42], [5.29, 1.15, 6.69], [5.72, 9.78, 2.21], [6.29, 6.15, 8.14]]}}, "density": {"method": "The volume that VASP's r²SCAN+rVV10 gave after the learned potential's quench.", "known_error": "It was 4% from the measured density (root mean square) in 45 oxide glasses and dense films.", "g_per_cm3": 2.48}, "thermal_conductivity": {"method": "Calculated by the harmonic theory of Allen and Feldman, in r²SCAN+rVV10 without spin, by our plane-wave PAW DFT code. That relaxed the cell's atoms again at its volume, to 0.003 eV/Å, and found its force constants by perturbation theory, at 500 eV and Γ. They were interpolated to 4×4×4 wavevectors, with the long-ranged forces of the Born charges. A mode's diffusivity sums its couplings to the others by the heat flux, and we gave that sum's delta function a Gaussian's standard deviation of 1.6 meV, which is four spacings of the lower half of the modes. The modes have Bose–Einstein statistics, and the structure is frozen at every temperature. Anharmonicity, the long free paths of sound waves, any electrons' heat and a film's interfaces are left out.", "known_error": "It usually reads low, and it failed its check on films. For about 55 bulk oxide glasses at room temperature, it gave a median 0.8 of the measured value, and 0.65 to 1.1 for eight in ten. About a quarter of those were measured as diffusivities, which we multiplied by our own heat capacities. For 19 oxide and nitride films the median was 0.8 too, but that range was 0.5 to 1.6, and it predicted the changes between one laboratory's films no better than assuming none. In–Zn and In–Ga–Zn oxides read 0.45 to 0.75, and no oxide of Hf or Zr could be checked. Other temperatures are nearly unchecked, and the cold values can be much lower still, as Si₃N₄'s was at 100 K.", "at_300_k_w_per_m_k": 0.988, "along_x_y_and_z_at_300_k_w_per_m_k": [0.804, 1.24, 0.919], "by_temperature_w_per_m_k": {"100 K": 0.45, "150 K": 0.654, "200 K": 0.8, "250 K": 0.907, "300 K": 0.988, "400 K": 1.1, "500 K": 1.17, "600 K": 1.22}}, "dielectric_response": {"method": "Perturbation theory in r²SCAN+rVV10 by our DFT code, on a shifted 2×2×2 mesh, with the ions' part from the harmonic modes at Γ. One soft mode can dominate that part in a cell.", "known_error": "These weren't themselves checked against measurements. In 356 oxide cells both constants were a median 2% above those of a method in VASP, whose static constant erred by about 25% against measured oxides. That one was 1.6 to 1.8 times too high for five of nine films with much La or Zr, and only 0.4 to 0.6 of the four highest measured constants, those of Nb₂O₅, SrTa₂O₆, LaLuO₃ and a bismuth borate.", "electronic_dielectric_constant": 2.59, "static_dielectric_constant": 5.0, "mean_born_charges_e": {"B": 1.97, "N": -2.02, "O": -1.71, "Si": 3.22}}, "notes_on_the_results": {"caution": ["In this cell, as last relaxed in r²SCAN+rVV10 by our DFT code, boron has only two neighbours within 2 Å at 1 of 3 sites. The learned potential's fast quench often leaves such atoms, which a real glass needn't have. In r²SCAN+rVV10, cells with them typically have a harmonic mode at 1,800 to 2,100 cm⁻¹, which cells without them lack."]}, "run_times": ["r²SCAN+rVV10 relaxation, perturbation theory with a field and Allen–Feldman sums in our DFT code (99 atoms): 361 s on 16 vCPUs (AMD EPYC)."]}